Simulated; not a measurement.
{"material": "amorphous SiO₂/largely crystalline HfO₂ with an oxide layer of 50% Ba and 50% La, at 3.6×10¹⁴ cations/cm²", "family": "thinner and thicker dipole layers between amorphous silica and largely crystalline hafnia", "design": {"dopant": "La", "codopant": "Ba", "share": 50, "cations": 4}, "added_cations_1e14_per_cm2": {"Ba": 1.81, "La": 1.81}, "method": "Learned potentials made this structure. NEP89 quenched the two films, and PET-MAD relaxed them, and then, with every mass set to 25 u, melted the middle of the stack at 5000 K, held it at 3200 K for 4.5 ps, cooled it to 1400 K in 9 ps and then to 100 K, and relaxed it. r²SCAN at 500 eV (PAW, Γ point, dipole correction) then relaxed it for up to 12 steps, towards 0.12 eV/Å. Atoms tagged 0 stayed where the potentials put them, and those tagged 2 moved as one body. The undoped stacks' and crystalline oxides' values were calculated beforehand in the DFT code, with the same PAW files. A threshold shift is the vacuum step of a blank, which is the same stack with a layer of HfO₂, less this stack's. The blank's layer has as many cations as this one. What HSE06 adds to the blank is taken from a blank with eight. No cell was tested for whether bonds still join the silica to the hafnia.", "check_against_measurements": "At this dose the method failed its check. With La, Al and Y, mean shifts from the blank were 0.165 V off, where predicting no shift gives 0.166, though the three came out in the measured order. From the stack with no layer, which wasn't the check's zero, they were 0.05 V off. The measured values were interpolated or scaled from other doses, and the other elements and quantities are unchecked at this one. No measured shift was compared for Ba. Measured with La alone, in other stacks: −55 mV for each 10¹⁴/cm² (Suarez-Segovia et al., IEEE Electron Device Letters), and −0.35 V from a cap of unknown dose (Sato et al., VLSI Symposium 2008).", "limits": "There is no silicon channel, gate metal or fixed charge, and the layer was put at the interface by hand. The potentials have no explicit long-range electrostatics. PET-MAD's energies favour large dipoles more than r²SCAN's do, so it probably exaggerates differences between layers. The slab's free faces can set its gap. The melt's height is fixed by an assumed volume for each oxide, which the added thickness mostly repeats.", "note": "This is one small glass. Its step scatters from glass to glass by 0.6 to 1.2 V, depending on the layer, so only the mean of many is a prediction. A state's shares are as the DFT code divides it among the atoms, and another division would give other shares.", "zero_of_the_shifts": "The blank only adds HfO₂ to HfO₂, which should shift nothing, yet its vacuum step lies 0.21 ± 0.05 V from that of the stack with no layer, for an unknown cause. So the zero of these shifts is unsure by about that much, and those from the blank were mostly more negative than the measured ones.", "threshold_shift_of_all_cells_V": {"mean": -0.642, "standard_error": 0.069, "cells": 128, "mean_from_the_stack_with_no_layer": -0.429}, "r2SCAN": {"vacuum_step_hafnia_less_silica_eV": -1.375, "slab_gap_eV": 4.472, "highest_filled_state_shares": {"Si": 0.01, "O": 0.94, "Hf": 0.04, "Ba": 0.0, "La": 0.0}, "lowest_empty_state_shares": {"Si": 0.0, "O": 0.4, "Hf": 0.6, "Ba": 0.0, "La": 0.0}, "threshold_shift_V": -0.281, "largest_force_left_eV_per_angstrom": 0.095, "dopants": {"Ba": {"effective_coordination_number": 7.09, "oxygen_bond_angstrom": 2.845, "share_of_its_oxygens_on_Si": 0.87, "share_of_its_oxygens_on_Hf": 0.4}, "La": {"effective_coordination_number": 4.74, "oxygen_bond_angstrom": 2.418, "share_of_its_oxygens_on_Si": 0.45, "share_of_its_oxygens_on_Hf": 0.73}}, "Si_O_Si_bridges": 41, "oxygens_on_one_Si": 14, "O_O_bonds": 0}, "structure_from_the_learned_potentials": {"cell_angstrom": [10.5, 10.5, 28.0], "elements": "Si O O Si O O Si O O O O O O O O O O O Si Si O Si O O O O Si Si O O Si O O Si Si O Si O Si Si O O O O Si Si O O O O O O O Si Si O O O Si Si Si O O Si O O O Si O O O Si O O O O Hf O O O O Hf O O O O Hf O O O O O O Hf O Hf O O Hf O O O O Hf Hf Hf Hf Hf O Hf Hf Hf Hf O Hf Hf Hf O Hf O O O O Hf O Hf O O O O O O O O O O Hf O O Hf O Hf O O O Ba O La La Ba O O O", "tags": "001001101000110110010000100110111011001001111000011011011100100101110101111211211112112222121222212212221121211121221122111221112212122211222112111111111", "positions_angstrom": [[9.808, 4.388, 6.045], [6.827, 3.411, 7.839], [3.53, 1.109, 14.564], [0.954, 9.727, 6.493], [6.502, 7.398, 5.497], [5.024, 6.775, 9.825], [2.976, 4.498, 9.246], [2.878, 5.903, 8.401], [8.655, 7.522, 9.831], [0.759, 0.532, 5.507], [5.803, 4.938, 6.049], [9.678, 7.114, 7.501], [5.524, 5.927, 12.359], [4.931, 0.287, 11.276], [9.866, 4.404, 7.66], [3.024, 8.248, 9.426], [9.478, 3.063, 10.065], [4.779, 7.23, 7.334], [6.358, 0.833, 6.481], [9.102, 1.619, 10.772], [8.28, 4.0, 5.651], [10.03, 7.358, 5.937], [0.396, 3.266, 5.552], [7.738, 0.859, 7.379], [6.162, 4.52, 10.281], [0.888, 8.255, 5.811], [6.811, 3.658, 6.242], [9.904, 6.906, 10.748], [2.345, 9.954, 11.215], [4.859, 0.7, 7.197], [10.411, 4.142, 9.177], [2.91, 7.606, 12.227], [5.501, 2.423, 12.596], [3.263, 0.778, 7.631], [5.814, 3.458, 9.085], [3.534, 4.844, 10.774], [3.914, 7.117, 8.677], [10.159, 9.804, 7.515], [5.98, 1.551, 11.308], [6.037, 6.415, 6.692], [4.265, 3.652, 8.658], [10.164, 1.349, 11.943], [5.941, 2.023, 9.776], [10.302, 5.515, 9.994], [5.025, 5.58, 10.901], [0.844, 1.93, 6.357], [7.196, 6.24, 7.851], [6.655, 10.052, 5.5], [10.175, 5.834, 5.371], [2.946, 1.981, 11.712], [9.442, 6.58, 12.237], [2.39, 1.992, 6.92], [0.712, 7.908, 10.769], [3.334, 0.666, 10.841], [7.415, 8.677, 5.894], [1.046, 0.4, 13.971], [1.523, 3.766, 9.197], [3.233, 0.933, 9.239], [9.21, 0.554, 8.026], [8.287, 7.394, 8.269], [10.072, 0.934, 13.528], [6.299, 2.237, 5.636], [8.869, 8.301, 5.25], [2.31, 8.339, 10.931], [10.222, 1.77, 7.557], [9.488, 5.056, 15.096], [7.632, 1.521, 11.574], [8.243, 5.76, 15.884], [7.6, 8.695, 7.536], [9.082, 0.491, 9.626], [2.43, 9.941, 7.161], [2.204, 0.333, 15.099], [5.846, 8.979, 15.395], [9.697, 0.356, 19.082], [6.21, 5.266, 19.147], [6.211, 8.984, 22.739], [5.997, 3.825, 16.395], [2.534, 2.576, 18.825], [2.713, 8.987, 22.741], [9.992, 2.461, 17.461], [1.176, 7.939, 17.764], [7.907, 1.224, 18.48], [6.836, 2.636, 15.152], [4.458, 6.582, 20.737], [1.864, 3.36, 14.837], [2.714, 6.349, 15.063], [4.456, 2.584, 22.313], [9.709, 6.546, 22.698], [0.96, 9.306, 20.928], [2.709, 3.732, 22.751], [4.36, 0.222, 17.284], [6.207, 1.291, 22.684], [4.169, 3.101, 16.936], [2.71, 10.421, 21.208], [0.952, 1.336, 20.728], [6.212, 10.422, 21.211], [4.455, 1.331, 20.727], [4.43, 4.209, 14.552], [9.711, 10.426, 21.214], [9.711, 8.989, 22.746], [9.708, 5.509, 19.116], [4.46, 9.304, 20.922], [7.96, 1.335, 20.732], [4.461, 7.838, 22.318], [0.956, 1.448, 18.565], [0.019, 3.446, 15.783], [0.957, 2.584, 22.318], [3.627, 2.706, 13.459], [6.204, 3.732, 22.741], [0.998, 6.17, 18.507], [7.891, 6.27, 18.586], [2.993, 4.662, 16.026], [7.962, 7.838, 22.318], [7.521, 0.138, 16.858], [6.208, 5.172, 21.217], [2.708, 5.173, 21.223], [4.676, 6.486, 18.603], [2.41, 10.46, 19.073], [0.96, 7.84, 22.323], [9.708, 1.293, 22.688], [6.485, 7.722, 18.419], [4.115, 8.204, 17.763], [6.935, 5.775, 14.946], [9.71, 5.176, 21.224], [7.963, 6.584, 20.736], [2.55, 9.333, 17.422], [1.623, 0.719, 16.616], [6.314, 0.104, 19.106], [7.96, 4.058, 20.931], [7.964, 9.307, 20.925], [6.358, 2.575, 18.108], [2.71, 6.545, 22.694], [9.71, 2.289, 14.356], [2.706, 1.29, 22.679], [0.959, 4.059, 20.936], [6.213, 6.542, 22.688], [5.919, 9.376, 17.349], [4.756, 5.628, 16.795], [4.455, 4.055, 20.926], [7.958, 2.586, 22.318], [9.707, 3.735, 22.75], [4.368, 1.806, 18.493], [7.763, 4.747, 17.128], [0.956, 6.587, 20.74], [1.13, 4.848, 16.965], [0.728, 7.632, 13.924], [2.84, 5.61, 19.03], [6.943, 0.481, 14.554], [4.722, 7.009, 14.27], [7.803, 4.542, 12.773], [8.681, 7.015, 16.802], [2.551, 9.269, 15.357], [8.978, 10.301, 13.806]]}, "structure_after_r2SCAN": {"cell_angstrom": [10.5, 10.5, 28.0], "elements": "Si O O Si O O Si O O O O O O O O O O O Si Si O Si O O O O Si Si O O Si O O Si Si O Si O Si Si O O O O Si Si O O O O O O O Si Si O O O Si Si Si O O Si O O O Si O O O Si O O O O Hf O O O O Hf O O O O Hf O O O O O O Hf O Hf O O Hf O O O O Hf Hf Hf Hf Hf O Hf Hf Hf Hf O Hf Hf Hf O Hf O O O O Hf O Hf O O O O O O O O O O Hf O O Hf O Hf O O O Ba O La La Ba O O O", "tags": "001001101000110110010000100110111011001001111000011011011100100101110101111211211112112222121222212212221121211121221122111221112212122211222112111111111", "positions_angstrom": [[9.808, 4.388, 6.045], [6.827, 3.411, 7.839], [3.749, 1.216, 14.355], [0.954, 9.727, 6.493], [6.502, 7.398, 5.497], [5.039, 6.783, 9.796], [2.978, 4.5, 9.252], [2.878, 5.903, 8.401], [8.657, 7.548, 9.824], [0.759, 0.532, 5.507], [5.803, 4.938, 6.049], [9.678, 7.114, 7.501], [5.59, 6.005, 12.289], [4.947, 0.314, 11.27], [9.866, 4.404, 7.66], [3.036, 8.266, 9.395], [9.44, 3.078, 10.027], [4.779, 7.23, 7.334], [6.358, 0.833, 6.481], [9.118, 1.624, 10.731], [8.28, 4.0, 5.651], [10.03, 7.358, 5.937], [0.396, 3.266, 5.552], [7.738, 0.859, 7.379], [6.168, 4.52, 10.245], [0.888, 8.255, 5.811], [6.811, 3.658, 6.242], [9.914, 6.945, 10.738], [2.366, 9.97, 11.186], [4.859, 0.7, 7.197], [10.403, 4.161, 9.178], [2.955, 7.626, 12.167], [5.532, 2.576, 12.411], [3.263, 0.778, 7.631], [5.813, 3.446, 9.072], [3.555, 4.856, 10.777], [3.914, 7.117, 8.677], [10.159, 9.804, 7.515], [6.005, 1.569, 11.252], [6.037, 6.415, 6.692], [4.265, 3.652, 8.658], [10.262, 1.369, 11.813], [6.006, 1.994, 9.711], [10.275, 5.528, 10.001], [5.051, 5.594, 10.871], [0.844, 1.93, 6.357], [7.196, 6.24, 7.851], [6.655, 10.052, 5.5], [10.175, 5.834, 5.371], [2.947, 2.035, 11.597], [9.464, 6.651, 12.228], [2.39, 1.992, 6.92], [0.733, 7.926, 10.724], [3.35, 0.683, 10.819], [7.415, 8.677, 5.894], [1.319, 0.435, 13.702], [1.516, 3.785, 9.214], [3.256, 0.931, 9.223], [9.21, 0.554, 8.026], [8.287, 7.394, 8.269], [10.3, 0.866, 13.366], [6.299, 2.237, 5.636], [8.869, 8.301, 5.25], [2.322, 8.363, 10.893], [10.222, 1.77, 7.557], [9.644, 5.042, 14.79], [7.662, 1.482, 11.567], [8.434, 5.782, 15.6], [7.6, 8.695, 7.536], [9.067, 0.474, 9.616], [2.43, 9.941, 7.161], [2.463, 0.369, 14.835], [6.051, 9.116, 15.128], [9.908, 0.372, 18.804], [6.416, 5.35, 18.834], [6.408, 9.054, 22.43], [6.193, 3.945, 16.071], [2.76, 2.576, 18.51], [2.909, 9.056, 22.432], [10.096, 2.467, 17.251], [1.364, 7.967, 17.408], [8.182, 1.336, 18.172], [7.025, 2.749, 14.824], [4.654, 6.651, 20.427], [1.98, 3.404, 14.636], [2.763, 6.41, 14.977], [4.652, 2.653, 22.004], [9.906, 6.615, 22.389], [1.156, 9.376, 20.618], [2.906, 3.802, 22.441], [4.545, 0.308, 17.015], [6.404, 1.36, 22.374], [4.401, 3.193, 16.689], [2.906, 10.491, 20.898], [1.148, 1.405, 20.419], [6.408, 10.491, 20.902], [4.652, 1.4, 20.418], [4.521, 4.318, 14.354], [9.907, 10.495, 20.904], [9.908, 9.058, 22.436], [9.892, 5.593, 18.829], [4.657, 9.374, 20.613], [8.156, 1.404, 20.422], [4.658, 7.907, 22.008], [1.176, 1.468, 18.282], [0.142, 3.465, 15.563], [1.154, 2.653, 22.009], [3.664, 2.84, 13.291], [6.401, 3.802, 22.431], [1.178, 6.231, 18.221], [8.09, 6.352, 18.277], [3.135, 4.71, 15.875], [8.159, 7.907, 22.009], [7.768, 0.198, 16.596], [6.404, 5.242, 20.908], [2.905, 5.242, 20.914], [4.881, 6.575, 18.306], [2.55, 10.445, 18.787], [1.157, 7.909, 22.014], [9.904, 1.362, 22.379], [6.697, 7.807, 18.106], [4.33, 8.295, 17.485], [7.066, 5.776, 14.755], [9.906, 5.245, 20.915], [8.159, 6.653, 20.426], [2.742, 9.366, 17.133], [1.804, 0.719, 16.326], [6.498, 0.23, 18.803], [8.157, 4.127, 20.621], [8.16, 9.376, 20.616], [6.611, 2.659, 17.786], [2.906, 6.614, 22.385], [9.852, 2.144, 14.265], [2.902, 1.36, 22.369], [1.155, 4.128, 20.626], [6.409, 6.611, 22.379], [6.121, 9.483, 17.083], [4.918, 5.727, 16.518], [4.652, 4.124, 20.616], [8.154, 2.656, 22.008], [9.904, 3.804, 22.441], [4.658, 1.88, 18.204], [7.998, 4.792, 16.864], [1.152, 6.656, 20.431], [1.229, 4.828, 16.762], [0.679, 7.697, 13.926], [3.036, 5.676, 18.695], [7.269, 0.53, 14.329], [4.694, 7.203, 14.098], [7.813, 4.534, 12.595], [8.909, 7.063, 16.458], [2.843, 9.307, 15.065], [9.302, 10.145, 13.627]]}, "run_times": ["melt and quench of 2 cells with the learned potential PET-MAD, 64 runs (153 atoms): 1,863 to 4,908 s each on 4 vCPUs (AMD EPYC, Intel Xeon).", "r²SCAN relaxation, 128 runs (153 atoms): 119 to 816 s each on 16 vCPUs (AMD EPYC, Intel Xeon).", "HSE06 single point, 4 runs (153 atoms): 329 to 444 s each on 16 vCPUs (AMD EPYC)."]}